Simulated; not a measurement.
{"formula": "MgRu2Ge2", "space_group": "P4/mbm", "property": "relaxed structure and formation energy", "method": {"name": "r²SCAN", "program": "dft", "known_error": "On alloys and other crystals with few anions or none in our tests, it missed measured formation enthalpies by 0.05 eV per atom and volumes by 1.5% on average. Its competing phases and elements may have used any of our builds. Put on one zero, their energies agreed within 0.13 meV per atom in nine of ten, but about one magnetic run in fifty ended in another state."}, "notes": ["A learned potential took the relaxation's first steps, and DFT finished it. No distortion of lower symmetry was looked for, except any that an order of spins or orbitals brings, so the crystal may be unstable against one.", "The hull is built from a list of measured and predicted phases of these elements, in the same method. Most of those were relaxed by a learned potential and then loosely by DFT, which in a few left the potential's cell as it was.", "In our tests the cohesive energies of 22 transition metals missed by 0.4 eV per atom on average, and a compound carries its elements' errors in proportion.", "The states at the Fermi level are averaged over about 0.1 eV.", "The formation energy is relative to hcp Mg, hcp Ru and diamond Ge."], "values": {"formation_energy_eV_per_atom": -0.252, "energy_above_hull_meV_per_atom": 79, "cohesive_energy_eV_per_atom": 4.66, "band_gap_eV": 0.0, "states_at_fermi_level_per_eV_per_atom": 0.35, "unenhanced_sommerfeld_coefficient_mJ_per_K2_per_mol_of_atoms": 0.82, "density_g_per_cm3": 8.31, "volume_Å3_per_atom": 14.85, "magnetic_order": "none", "dimensions_of_bonding": 3, "is_polar": false, "nearest_neighbours_Å": {"Ru–Ge": 2.53, "Mg–Ge": 2.74}, "neighbours": {"Mg": "4 Ge at 2.74 Å, 2 Mg at 2.92 Å and 8 Ru at 3.08 Å", "Ru": "6 Ge (2 at 2.53 and 4 at 2.56 Å), 3 Ru (2 at 2.92 and 1 at 3.05 Å) and 4 Mg at 3.08 Å", "Ge": "6 Ru (2 at 2.53 and 4 at 2.56 Å), 2 Mg at 2.74 Å and 3 Ge (1 at 2.89 and 2 at 2.92 Å)"}, "lowest_mixture_of_other_formulas": [{"formula": "MgRuGe", "space_group": "P4/nmm", "share_of_atoms": 0.6, "formation_energy_eV_per_atom": -0.371, "structure_is_from": "OQMD"}, {"formula": "Ru2Ge3", "space_group": "Pbcn", "share_of_atoms": 0.333, "formation_energy_eV_per_atom": -0.326, "structure_is_from": "the Materials Project"}, {"formula": "Ru", "share_of_atoms": 0.067}], "energy_above_that_mixture_meV_per_atom": 79}, "structure": {"cell": {"a": 7.127, "c": 2.924}, "sites": [["Mg", "2a", 0, 0, 0], ["Ru", "4h", 0.1515, 0.6515, 0.5], ["Ge", "4g", 0.3569, 0.8569, 0]], "relaxed_in": "r²SCAN", "before_relaxation": {"source": "a calculated one from the Alexandria database", "space_group": "P4/mbm", "cell": {"a": 7.196, "c": 2.946}, "sites": [["Mg", "2a", 0, 0, 0], ["Ru", "4h", 0.1523, 0.6523, 0.5], ["Ge", "4g", 0.357, 0.857, 0]]}}, "notes_on_the_results": {"notes": ["Another structure of this formula, one built by analogy with a form of CaRu₂Ge₂, in space group I4/mmm, is level with the crystal, and its volume is about 14% larger.", "No lower state came from starting with parallel or opposed spins."]}, "run_times": {"relaxation_and_ground_state": ["The learned potential PET-MAD, first guess at the structure, which DFT may not use (10 atoms): 8 s on 4 vCPUs (AMD EPYC).", "r²SCAN single point, 10 runs: from 7 s (10 atoms, 72 k-points, spin-polarised) to 25 s (10 atoms, 216 k-points, spin-polarised, light settings) on 4 vCPUs (AMD EPYC), summing to 2.7 min.", "r²SCAN single point (20 atoms, 108 k-points, spin-polarised, light settings): 10 s on 16 vCPUs (AMD EPYC).", "r²SCAN relaxation (10 atoms, 252 k-points, 5 steps): 17 s on 4 vCPUs (AMD EPYC).", "r²SCAN single point with band energies (10 atoms, 288 k-points, bands at 168 k-points): 10 s on 16 vCPUs (AMD EPYC).", "Together these used 18 vCPU-minutes."]}}